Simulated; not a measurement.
{"property": "capture of carriers at a defect's level", "host": "β-Si₃N₄", "formula": "Si3N4", "space_group": "P6_3/m", "defect": "C on a site of N next to Si on a site of N", "symbol": "C_N–Si_N", "level": "(0/-1)", "lies_on": "site 1 of N's 2 kinds (3 Si at a mean 1.73 Å in the crystal) and site 1 of N's 2 kinds (3 Si at a mean 1.73 Å in the crystal)", "series": ["Capture at the levels of C_N–Si_N in β-Si₃N₄", "Capture at the (0/-1) level of C_N in β-Si₃N₄, alone and with a neighbouring defect", "Capture at the (0/-1) level of Si_N in β-Si₃N₄, alone and with a neighbouring defect"], "method": "Every value is calculated by DFT, and not measured, in our plane-wave PAW DFT code. Each is under its method's name: the screened hybrid HSE06; DD-r²SCAN, which is r²SCAN with a share of 1/ε∞ = 0.248 of unscreened exact exchange; the middle-range hybrid HISS; or plain r²SCAN, whose gap is too narrow. The cell has 168 sites, on r²SCAN's lattice, with one mean-value k-point and smooth cutoffs centred on 480 eV (HSE06 and HISS) and 510 eV (DD-r²SCAN and r²SCAN). Each charge's start came from a search of many sites, shapes and spins in r²SCAN and HSE06, on an earlier build. HSE06 relaxed those starts. To find two states that a downhill path joins, one charge's structure is then given the other charge and relaxed. Each method relaxed both states at those spins, and followed each along the line through the minima, with closed shells kept unpolarised. Lower electronic states were searched for at both minima's structures, and not at the other points. The points take a looser SCF tolerance than the default, which moved a test's energy by under 0.2 meV. Where the carrier leaves its orbital on the defect, the difference of the two curves is extended as a straight line. Levels have Kumagai and Oba's correction (Phys. Rev. B 89, 195205), and count from that method's own band edges. The ions beyond the cell are added, as a second vibration that a point charge displaces, to the relaxation energies, Huang–Rhys factors, light, barriers and cross-sections. Cross-sections follow Alkauskas, Yan and Van de Walle (Phys. Rev. B 90, 075202), on each method's anharmonic curves. All take HSE06's electron–phonon coupling with the bands within 26 meV of the edge, uncorrected for the cell's charge, and a point charge's Sommerfeld factor at HSE06's harmonic mean mass. That analysis is by our own code. There is no spin–orbit coupling, dispersion term, vibrational entropy or narrowing of the gap by vibrations.", "lab_check": {"result": "This kind missed most of the marks that were set before it was compared with measurements. Only its levels passed. The figures are HSE06's, mostly for Si, Ge and GaN, and no gate oxide or silicon nitride was checked.", "levels": "Passed in HSE06 and DD-r²SCAN, and missed in the other two. 55 of 57 were found, and missed by 0.13 eV on average (10% of the gap), and by up to 0.67. DD-r²SCAN's missed by 0.13, HISS's by 0.18 and r²SCAN's by 0.28. Differences within a host missed by 0.14 eV, which is 90% of their mean size, though those over 0.2 eV had the right sign in 93% of pairs. The only three in oxides (Ga₂O₃ and ZnO) were all about 0.4 eV too shallow (34 to 71% of their depth). HSE06's gaps of GaN and AlN are 8% too narrow, and the other hybrids' 5 to 16% too wide. Oxides' gaps may be further off.", "relaxation_energies": "Missed. 20 were too large by 0.17 eV on average (53% of the measured mean), as an offset and not a factor, and the other hybrids' were larger still. In GaN about 0.07 eV of that comes from how the measured ones are defined. Changes within a host were good to 28%, and those over 0.1 eV had the right sign in 96% of pairs. Ten phonon energies were 37% too low, largely as they leave out the ions beyond the cell.", "light": "Missed. All 16 energies were too low, by 0.45 eV on average (17%; DD-r²SCAN's missed by 12% and HISS's by 11%) and by up to 1.3 in ZnO, though changes over 0.2 eV within a host all had the right sign. Ten widths in GaN were within 11% on average, but their order was unreliable.", "cross_sections": "Missed badly. 30 of 44 got a value. The 16 that release under three times their relaxation energy were off by a median factor of 10, and by up to 10⁵. The other 14 were off by a median factor of about 6,000, and by up to 10¹⁰ or more, nearly all too low, as were all 7 at attractive centres.", "barriers": "Missed. The cross-sections' own had a value for only 11, which missed by 0.02 eV on average, or as much as their size. Of the 16 classical barriers on the curves, 8 were under 0.1 eV, and the rest were 0.12 to 2.3 eV. So a high barrier or a small cross-section here doesn't show that the real capture is slow."}, "known_error": "A random sample, of 69 levels of 25 defects, was repeated in HSE06 in a cell about twice as large, at one k-point. In gaps over 2 eV the levels moved by 0.3% of the gap on average, the relaxation energies by 1.5% of their mean and the barriers by 5% of theirs. In narrower gaps those were 1.3%, 7% and 27%, the last mostly in a few cases. Cross-sections typically moved under twofold, but at worst by over 10⁵ (in Ge). By the later, fuller set of those repeats, about one in nine distances between the minima, and one in seven Huang–Rhys factors, moved by 10% or more. Searching 26 crossings in all coordinates changed their barriers by about 20% of their mean, and lowered 5 by over 0.1 eV. In a small cell, VASP's HSE06 repeated 172 sums of the two relaxation energies to 0.3% of their mean in the wider gaps, and to 0.5% in the narrower. In one more it ended in another electronic state, and was 55% higher. A barrier that rests on an extended curve is rough. Searching 61 defects again, with three times the random moves, found a lower state at 7 of their 183 stable charges (4%).", "definitions": "Q is the mass-weighted distance along the straight line from the higher charge's minimum (x = 0) to the lower's (x = 1). A charge's relaxation energy is its energy at the other's structure above its own minimum. Its phonon energy is from the cell's curvature along Q about that minimum, and its Huang–Rhys factor counts the phonons in its relaxation. A barrier on the curves is the least classical energy at which the two states meet, with the carrier at its band's edge. Tunnelling or a crossing off the line can make a real activation energy far lower, and a repulsive centre's field adds to it. Marcus's is (released − λ)²/4λ, for the mean relaxation energy λ, where the two are within twofold. A capture is inverted if it releases more than the final charge's relaxation energy. Light's energies are vertical ones, between the level and that band's edge. They're given where they lie in the gap and both charges keep the carrier on the defect, and don't show that it glows. A width is at half height, for a Gaussian. It takes one vibration along the line for all those in the cell, and so is narrower than they would give wherever soft and stiff ones both take part. A cross-section is for direct capture by many phonons alone, into one final structure, and is the coefficient over √(3kT/m), with the density-of-states mass. It leaves out capture through excited or hydrogen-like states, other vibrations, Auger capture and light, so a real one can be far larger. The carrier is taken to be in its band, though many oxides trap holes by themselves. A host's atom between the sites, with an empty site beside it, has sometimes just swung aside by about 1 Å, with its bonds whole. A small v is a vacancy.", "notes_with_values_in_HSE06_unless_they_name_another_method": ["Some of these results are doubtful; see the notes after them."], "band_gap_eV": {"HSE06": 5.77, "DD-r²SCAN": 6.95, "HISS": 6.62, "r²SCAN": 4.99}, "level_above_valence_band_eV": {"HSE06": 5.48, "DD-r²SCAN": 6.13, "HISS": 6.19, "r²SCAN": 4.81}, "distance_between_the_minima_u½Å": {"HSE06": 1.45, "DD-r²SCAN": 1.43, "HISS": 1.4, "r²SCAN": 1.43}, "longest_move_of_an_atom_Å": {"HSE06": 0.12, "DD-r²SCAN": 0.13, "HISS": 0.12, "r²SCAN": 0.12}, "part_of_each_relaxation_energy_from_ions_beyond_the_cell_eV": 0.21, "states": [{"charge": 0, "net_spin_μB": 0, "structure_in_HSE06": "One Si lies 0.60 Å from a 3-fold site of N, with 1 C at 1.92 Å and 3 Si at 2.18 Å. One C lies 0.38 Å from a 3-fold site of N, with 4 Si at 1.86 to 1.92 Å. Those two atoms are 1.92 Å apart.", "relaxation_energy_eV": {"HSE06": 0.83, "DD-r²SCAN": 0.9, "HISS": 0.89, "r²SCAN": 0.83}, "phonon_energy_meV": {"HSE06": 50, "DD-r²SCAN": 54, "HISS": 54, "r²SCAN": 51}, "Huang_Rhys_factor": {"HSE06": 14.0, "DD-r²SCAN": 14.0, "HISS": 14.0, "r²SCAN": 14.0}}, {"charge": -1, "net_spin_μB": 1, "structure_in_HSE06": "One Si lies 0.68 Å from a 3-fold site of N, with 1 C at 1.96 Å and 4 Si at 2.11 to 2.73 Å. One C lies on a 3-fold site of N, with 4 Si at 1.82 to 1.96 Å. Those two atoms are 1.96 Å apart.", "relaxation_is_a_rough_one_from_an_extended_curve_in": "HSE06 and r²SCAN", "relaxation_energy_eV": {"HSE06": 0.71, "DD-r²SCAN": 0.78, "HISS": 0.77, "r²SCAN": 0.68}, "phonon_energy_meV": {"HSE06": 46, "DD-r²SCAN": 50, "HISS": 51, "r²SCAN": 46}, "Huang_Rhys_factor": {"HSE06": 12.0, "DD-r²SCAN": 13.0, "HISS": 13.0, "r²SCAN": 12.0}}], "electron_capture": {"reaction": "C_N–Si_N(0) + e⁻ → C_N–Si_N(-1)", "centre": "neutral", "energy_released_eV": {"HSE06": 0.28, "DD-r²SCAN": 0.83, "HISS": 0.44, "r²SCAN": 0.18}, "barrier_rests_on_an_extended_curve_in": "DD-r²SCAN", "barrier_on_the_curves_eV": {"HSE06": 0.07, "DD-r²SCAN": 0.0, "HISS": 0.04}, "Marcus's_barrier_eV": {"HSE06": 0.08, "DD-r²SCAN": 0.0, "HISS": 0.05, "r²SCAN": 0.11}, "absorbed_light_that_frees_the_carrier_eV": {"HSE06": 1.11, "DD-r²SCAN": 1.72, "HISS": 1.32, "r²SCAN": 1.0}, "direct_multiphonon_cross_section_at_300_K_cm²": {"HSE06": 4.1e-17, "DD-r²SCAN": 3.9e-16, "HISS": 1.1e-16, "r²SCAN": 1.1e-17}, "its_range_among_the_hybrids_in_decades": 1.0, "in_HSE06": {"coupling_eV_per_u½Å": 0.0096, "coupling_taken_at": "C_N–Si_N(-1)", "Sommerfeld_factor_at_300_K": 1.0, "coefficient_at_300_K_cm³_per_s": 5.7e-10, "cross_section_cm²": {"150 K": 4.6e-17, "450 K": 4.2e-17}, "its_activation_energy_near_300_K_eV": 0.0}}, "hole_capture": {"reaction": "C_N–Si_N(-1) + h⁺ → C_N–Si_N(0)", "centre": "attractive", "energy_released_eV": {"HSE06": 5.48, "DD-r²SCAN": 6.13, "HISS": 6.19, "r²SCAN": 4.81}, "barrier_on_the_curves_eV": {"HSE06": "over 2.5", "DD-r²SCAN": "over 2.5", "HISS": "over 2.5", "r²SCAN": "over 2.5"}, "Marcus's_barrier_eV": {"HSE06": "over 2.5", "DD-r²SCAN": "over 2.5", "HISS": "over 2.5", "r²SCAN": "over 2.5"}, "emitted_light_eV": {"HSE06": 4.66, "DD-r²SCAN": 5.23, "HISS": 5.3, "r²SCAN": 3.98}, "its_width_at_0_K_eV": {"HSE06": 0.57, "DD-r²SCAN": 0.6, "HISS": 0.6, "r²SCAN": 0.58}, "absorbed_light_that_frees_the_carrier_eV": {"DD-r²SCAN": 6.9}, "doubts_on_the_cross_section": "In HSE06 the capture releases over three times its relaxation energy, where one vibration gives far too little, and other routes usually take over. An attractive centre often captures much faster through its hydrogen-like states.", "direct_multiphonon_cross_section_at_300_K_cm²": {"HSE06": "under 1e-24", "DD-r²SCAN": "under 1e-24", "HISS": "under 1e-24", "r²SCAN": "under 1e-24"}, "in_HSE06": {"coupling_eV_per_u½Å": 0.0081, "coupling_taken_at": "C_N–Si_N(-1)", "Sommerfeld_factor_at_300_K": 21.0}}, "agreement_between_methods": {"the_level_lies": {"in the gap's upper half": "HSE06, DD-r²SCAN, HISS and r²SCAN"}, "the_lower_barrier_on_the_curves_is": {"the electron's": "HSE06, DD-r²SCAN, HISS and r²SCAN"}, "the_electron's_capture_is": {"not inverted": "HSE06, HISS and r²SCAN", "inverted": "DD-r²SCAN"}, "the_hole's_capture_is": {"inverted": "HSE06, DD-r²SCAN, HISS and r²SCAN"}, "range_of_λ_among_the_hybrids_as_percent_of_its_mean": 9}, "atoms_in_HSE06": {"orbital_that_takes_the_carrier": "By Löwdin's projections at x = 0.5 and one k-point, which can make like atoms differ, it has 19% on Si5 (mostly p), 15% on Si1 (mostly p), 10% on C1 (mostly p), 7% on N3 (mostly s), 6% on Si3 (mostly p) and 6% on Si6 (mostly p), and 5% on the half of the atoms that is furthest from the defect.", "bonds_and_near_distances_that_change_most_Å_from_0_to_-1": ["Si5–Si1 2.177 → 2.113", "Si3–N2 1.742 → 1.792", "Si2–C1 1.859 → 1.822", "Si1–C1 1.922 → 1.955", "Si5–N3 1.722 → 1.755", "Si5–N1 1.727 → 1.759"], "columns": "atom | place at x = 0, in Å from the defect's middle | move to x = 1, in Å | moments at x = 0 and 1, in μB", "nearest_atoms": ["Si1 | 0.00 0.00 -0.96 | 0.06 -0.06 0.08 | 0.00 0.17", "C1 | 0.00 0.00 0.96 | 0.00 0.06 0.10 | 0.00 0.07", "Si2 | -1.47 1.09 1.29 | 0.00 0.02 0.03 | 0.00 0.02", "Si3 | -0.21 -1.82 1.29 | 0.02 0.03 -0.08 | 0.00 0.07", "Si4 | 1.68 0.73 1.29 | 0.00 0.03 0.02 | 0.00 0.02", "Si5 | -0.20 -2.09 -1.53 | 0.03 0.04 -0.04 | 0.00 0.19", "Si6 | -1.71 1.22 -1.53 | 0.07 -0.04 0.03 | 0.00 0.02", "Si7 | 1.91 0.87 -1.53 | 0.00 -0.01 0.01 | 0.00 0.02", "N1 | -1.00 -2.55 -0.07 | -0.03 0.02 -0.04 | 0.00 0.02", "N2 | -1.01 -2.26 2.77 | 0.01 0.01 -0.03 | 0.00 0.00", "N3 | -1.01 -2.37 -3.03 | -0.02 -0.07 -0.03 | 0.00 0.05"]}, "curves_in_HSE06": {"columns": "x | Q in u½Å | the cell's energy in eV above its own minimum, of C_N–Si_N(0) | of C_N–Si_N(-1). Brackets mark a point that the curve leaves out, as one charge's electrons are changing their state there or before it, and a dash one that wasn't obtained.", "points": ["-2.03 | -2.94 | 2.598 | –", "-1.49 | -2.16 | 1.399 | –", "-0.98 | -1.42 | 0.601 | (1.218)", "-0.47 | -0.69 | 0.141 | (0.702)", "0.00 | 0.00 | 0.000 | (0.472)", "0.25 | 0.36 | 0.039 | 0.285", "0.50 | 0.72 | 0.156 | 0.130", "0.75 | 1.09 | 0.349 | 0.033", "1.00 | 1.45 | 0.619 | 0.000", "1.52 | 2.19 | 1.410 | 0.147", "2.04 | 2.95 | 2.525 | 0.605", "2.57 | 3.72 | 3.970 | 1.402", "3.13 | 4.54 | 5.805 | 2.600"]}, "host_crystal": {"primitive_cell_Å": ["0.0000 0.0000 -2.9061", "3.8027 -6.5865 0.0000", "-7.6055 0.0000 0.0000"], "supercell_matrix": [[0, 2, 1], [0, 1, -1], [-4, -1, 0]], "nearest_image_Å": 13.2, "means_over_directions_in_r²SCAN": {"optical_permittivity": 4.02, "static_permittivity": 7.75, "mean_longitudinal_optical_phonon_meV": 130}, "masses_of_one_band_and_valley_in_HSE06": {"electron": {"density_of_states": 0.71, "harmonic_mean": 0.47}, "hole": {"density_of_states": 1.0, "harmonic_mean": 0.96}}}, "notes_on_the_results": {"notes_with_values_in_HSE06_unless_they_name_another_method": ["C_N–Si_N(-1) is never the lowest charge (a negative U), by at least 0.94 eV: 0 and -2 are equal at 4.55 eV from the valence band's edge, though their lowest states and its own aren't all on one kind of site."]}, "run_times": ["HSE06 relaxation and search for lower electronic states in our DFT code, 3 runs (168 atoms): 23 to 26 s each on one H100.", "HSE06 in our DFT code: both charges' relaxations, the points of both curves, and the searches for lower electronic states (168 atoms): 151 s on one H100.", "HSE06 relaxation of the perfect supercell, and band edges in the primitive cell, in our DFT code (168 atoms): 27 s on one H200.", "HSE06 electron–phonon couplings with the band edges in our DFT code (168 atoms): 98 s on one H100.", "DD-r²SCAN in our DFT code: both charges' relaxations, the points of both curves, and the searches for lower electronic states (168 atoms): 181 s on one H100.", "DD-r²SCAN relaxation of the perfect supercell, and band edges in the primitive cell, in our DFT code (168 atoms): 17 s on one H200.", "HISS in our DFT code: both charges' relaxations, the points of both curves, and the searches for lower electronic states (168 atoms): 193 s on one H100.", "HISS relaxation of the perfect supercell, and band edges in the primitive cell, in our DFT code (168 atoms): 37 s on one H200.", "r²SCAN in our DFT code: both charges' relaxations, the points of both curves, and the searches for lower electronic states (168 atoms): 482 s on 32 vCPUs (AMD EPYC 9755).", "r²SCAN relaxation of the perfect supercell, and band edges in the primitive cell, in our DFT code (168 atoms): 12 s on 32 vCPUs (AMD EPYC)."]}